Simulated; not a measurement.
{"formula": "PuPoO4", "space_group": "I4_1/amd", "property": "effective masses", "method": {"name": "r²SCAN without spin–orbit coupling or phonons, as the bare bands' conductivity masses, averaged over each edge's carriers at 300 K", "program": "The DFT code and BoltzTraP2 26.3.1"}, "notes": ["A carrier's mass is the harmonic mean over directions.", "The distance to the next band is the least at one k-point, among the states within 0.1 eV of the edge.", "The masses are averaged over magnetic domains.", "The moments are held in their order, which a real crystal may have lost at 300 K. Another order, even of nearly the same energy, can halve or double a heavy mass.", "Values are capped at 50 mₑ. A heavier mass is only rough, and the interpolation's noise can make it far too light.", "In reality an actinide's 5f bands are much changed by spin–orbit coupling and by correlation, which are left out, so the figures for any edge that is made of them are only a rough guide.", "The remaining notes are on the crystal's structure and ground state.", "Nearly all the compounds of Po from which the hull is built are copies of like elements' compounds, so a missing competing phase is likelier than usual.", "A partly filled 5f shell has several states in r²SCAN, and a calculation can end in one that is up to 0.1 eV per atom above the lowest, with another gap and another ranking of the magnetic orders.", "r²SCAN puts the filled 5f levels of plutonium too high and the empty ones too low, so the real gap may be much wider than r²SCAN's, as it was by 1.5 to 2 eV in our tests of three dioxides.", "With spin–orbit coupling a gap in r²SCAN is usually too narrow, so it needn't be nearer the real one than the gap without.", "r²SCAN can choose the wrong magnetic order, or give one to a crystal that really has none."], "caution": "Some of these results are doubtful; see the notes after them.", "structure": {"origin_choice": 2, "cell": {"a": 5.435, "c": 10.808}, "sites": [["Pu", "4a", 0, 0.75, 0.125], ["Po", "4b", 0, 0.25, 0.375], ["O", "16f", 0.2493, 0, 0]], "relaxed_in": "r²SCAN", "starting_structure": "a calculated one, made by putting other elements into a structure from the Materials Project or the Crystallography Open Database, with its cell estimated from like compounds, by learned potentials and a fit to DFT's volumes"}, "values": {"electron_mass_mₑ": 36, "electron_masses_by_direction_mₑ": {"in the ab plane": 27, "along c": "over 50"}, "electron_density_of_states_mass_mₑ": 17, "effective_density_of_conduction_states_at_300_K_per_cm3": 1.7e+21, "distance_to_the_next_conduction_band_of_its_spin_eV": 0.11, "hole_mass_mₑ": 4.6, "hole_masses_by_direction_mₑ": {"in the ab plane": 3.2, "along c": "over 50"}, "hole_density_of_states_mass_mₑ": 8.1, "effective_density_of_valence_states_at_300_K_per_cm3": 5.8e+20, "distance_to_the_next_valence_band_of_its_spin_eV": 0.14}, "ground_state": {"method": "r²SCAN", "program": "dft", "energy_above_hull_meV_per_atom": 44, "magnetic_order": "antiferromagnetic"}, "notes_on_the_results": {"notes": ["Electrons: 27.3 mₑ in the ab plane and 91 along c, with a harmonic mean of 35.6. Their density-of-states mass, with all bands and valleys, is 16.6 mₑ. At the edge's own wavevector, the next band of its spin lies 0.12 eV higher. Among the states within 0.1 eV of the edge, that vertical distance falls to about 0.11 eV.", "Holes: 3.17 mₑ in the ab plane and 55 along c, with a harmonic mean of 4.63. Their density-of-states mass, with all bands and valleys, is 8.14 mₑ. At the edge's own wavevector, the next band of its spin lies 0.23 eV lower. Among the states within 0.1 eV of the edge, that vertical distance falls to about 0.14 eV.", "The gap of these bands, 1.13 eV, is well under HSE06's, 2.75, so their edges may be other states than the real ones, or have other shapes.", "The magnetic cell is twice as large as the crystal's primitive cell. That folds the bands, so the next band can be the same one, brought from another wavevector.", "The remaining notes are on the crystal's structure and ground state.", "The ground state's moments on plutonium are the spins alone, without the orbital moments that spin–orbit coupling brings. The real moments on plutonium, and their order, may be quite different, or they may vanish.", "In its magnetic order, a distortion strains the crystal by up to 0.6% and shifts atoms by up to 0.02 Å, which is averaged out in the structure that is given."], "on_the_method": {"known_error": "We have no test on magnets or on bands as narrow as its electrons' and holes', whose masses depend strongly on the functional, and whose real carriers often hop as small polarons."}}, "run_times": {"this_property": ["r²SCAN single point with band energies, 5 runs (24 atoms, 120 k-points, spin-polarised): from 58 s (bands at 20 k-points) to 2.8 min (bands at 320 k-points) on 16 vCPUs, summing to 10 min.", "BoltzTraP2, band interpolation and Boltzmann transport (24 atoms, 16 bands, 246 irreducible k-points): 9 s on 4 vCPUs (Intel Xeon).", "Together these used 2.7 vCPU-hours."]}}